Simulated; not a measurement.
{"formula": "Sr4MnTiO8", "space_group": "Cmmm", "property": "electric field gradients and quadrupole couplings", "method": {"name": "r²SCAN+U (U = 1.7 eV on Mn and 1.4 eV on Ti)", "program": "dft", "known_error": "In our tests on 74 crystals, none a known magnet or with a U, 83 quadrupole couplings lay typically 10% from the measured ones, but small ones can be far off, and in four salts with nearly degenerate d orbitals Fe's Mössbauer splittings were mostly 1.6 to 3 times too large."}, "notes": ["The gradients are for atoms at rest. Vzz is the tensor's principal value of largest size. A coupling is the size of eQVzz/h, for the isotope's tabulated quadrupole moment Q (Stone, IAEA, INDC(NDS)-0833, 2021). A site's number counts its element's sites in the structure's order.", "The gradients are those of the magnetic state, whose order, uneven filling of the orbitals or slight distortion can give a site a gradient or an asymmetry that the structure's symmetry forbids. Where it makes a site's atoms differ, the largest is given. An NQR line leaves out the hyperfine field of that order, which would split it.", "The remaining notes are on the crystal's structure and ground state.", "In our tests on oxides, the gap in r²SCAN with a U missed measured ones by 0.5 eV on average, and was about as often too wide as too narrow.", "r²SCAN+U can choose the wrong magnetic order, or give one to a crystal that really has none."], "values": {"sites": {"Sr1": {"Vzz_1e21_V_per_m2": -1.88, "asymmetry": 0.25, "isotope": "87Sr", "quadrupole_coupling_size_MHz": 13.9, "highest_NQR_line_MHz": 2.3}, "Sr2": {"Vzz_1e21_V_per_m2": -3.35, "asymmetry": 0.16, "isotope": "87Sr", "quadrupole_coupling_size_MHz": 24.7, "highest_NQR_line_MHz": 4.1}, "Mn": {"Vzz_1e21_V_per_m2": -1.16, "asymmetry": 0.04, "Vzz_axis": "along b (towards a neighbouring O)", "isotope": "55Mn", "quadrupole_coupling_size_MHz": 9.24, "highest_NQR_line_MHz": 2.77}, "Ti": {"Vzz_1e21_V_per_m2": -2.16, "asymmetry": 0.02, "isotope": "49Ti", "quadrupole_coupling_size_MHz": 12.9, "highest_NQR_line_MHz": 2.77}, "O1": {"Vzz_1e21_V_per_m2": 6.69, "asymmetry": 0.01, "isotope": "17O", "quadrupole_coupling_size_MHz": 4.14, "highest_NQR_line_MHz": 1.24}, "O2": {"Vzz_1e21_V_per_m2": 0.188, "asymmetry": 0.27, "isotope": "17O", "quadrupole_coupling_size_MHz": 0.117, "highest_NQR_line_MHz": 0.035}, "O3": {"Vzz_1e21_V_per_m2": 6.83, "asymmetry": 0.12, "isotope": "17O", "quadrupole_coupling_size_MHz": 4.23, "highest_NQR_line_MHz": 1.27}}}, "structure": {"cell": {"a": 5.424, "b": 12.557, "c": 5.423}, "sites": [["Sr", "4i", 0, 0.3544, 0], ["Sr", "4j", 0, 0.1445, 0.5], ["Mn", "2a", 0, 0, 0], ["Ti", "2c", 0.5, 0, 0.5], ["O", "4i", 0, 0.1553, 0], ["O", "4j", 0, 0.342, 0.5], ["O", "8o", 0.2466, 0, 0.2461]], "relaxed_in": "r²SCAN+U (U = 1.7 eV on Mn and 1.4 eV on Ti)", "starting_structure": "a calculated one, made by putting other elements into a structure from the Materials Project or the Crystallography Open Database and relaxing it with the learned potential PET-OMat"}, "ground_state": {"method": "r²SCAN+U", "program": "dft", "energy_above_hull_meV_per_atom": 0, "magnetic_order": "antiferromagnetic"}, "notes_on_the_results": {"notes": ["By Löwdin's projections, Mn's d orbitals hold 4.98 electrons, and dxy + dx²−y² − (dxz + dyz)/2 − dz² is −0.09, with z along the axis of Vzz. These counts move charge from anions to cations, so they compare only between sites with like neighbours, and to about 0.03 electron. A positive imbalance makes Vzz more positive, but uneven p orbitals, which aren't counted, often outweigh it."]}, "run_times": {"this_property": ["r²SCAN+U single point with electric field gradients (28 atoms, 128 k-points, spin-polarised): 30 s on 16 vCPUs (AMD EPYC).", "r²SCAN+U single point (28 atoms, 128 k-points, spin-polarised): 46 s on 16 vCPUs (AMD EPYC).", "Together these used 20 vCPU-minutes."]}}